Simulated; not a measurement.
{"fragment": "I", "formula": "I", "covered_by": "Me-amd*, 3 in the cell, or 1.9 a nm²", "abbreviations": {"Me-amd": "N,N'-dimethylacetamidinate, C4H9N2"}, "face": "NiSi(111)", "about": "Part of a network of reactions for the thermal atomic layer deposition of NiSi on itself. The slab was cut from the crystal at rev-vdW-DF2's lattice (a = 5.156, b = 3.364, c = 5.600 Å), and is 8.2 Å thick, with its lowest 57% of atoms held and Ni and Si outermost. In rev-vdW-DF2 it had the lowest surface energy, by only 1 to 3%, of 39 endings of 9 low-index faces that aren't polar, each in its smallest cell, at chemical potentials midway between those of the film's equilibria with its two neighbouring solids. In rev-vdW-DF2's tests of this slab with Cl, CO and an adatom, a finer k-mesh than the energies' moved an energy of adsorption by up to 0.01 eV (0.8%), a wider cell (where the site was the same) by 0.009 eV (0.7%), and more held layers by 0.03 eV (2.3%), where the percentages are of those energies' mean size.", "method": "Plane-wave PAW DFT in our DFT code. rev-vdW-DF2 made the structures and vibrations, from starts that learned potentials proposed, and r²SCAN+rVV10, optB88-vdW and RPBE are single points on those structures. optB88-vdW is close kin to rev-vdW-DF2, so their agreement shows little. RPBE has no dispersion, so it binds large fragments too weakly, to the slab and to each other. A star marks what is adsorbed. Energies are electronic, with no zero-point energy unless they say so. PET-MAD ran with D3 dispersion. The slab is Ni56Si64, with its lowest 68 atoms held, in a cell of 1.54 nm² by 25 Å, with a dipole correction. Its k-mesh is 2×2 shifted for structures and 3×3 shifted for energies, which are extrapolated from a Gaussian smearing of 0.2 eV. Each energy had a search for lower electronic states. rev-vdW-DF2's also tested for a magnet, and the other methods have spin only where it found one. In a bond or a structure the slab's atoms are marked (s) and the layer's (l), and z is from the slab's highest atom under the layer alone. Atoms count as bonded within 1.22 times the sum of their covalent radii plus 0.1 Å, and hollows of different stacking aren't told apart. Wavenumbers are with the slab held still, so by the reduced mass the stretch of a bond to one of its atoms is too low, by up to about half where that atom is much the lighter. The layer is held still too, so the stretch of a heavy atom's bond to one of its light atoms can be several times too low. The layer's copies are spectators, and whatever the equation names is added to them. Every structure has that same count, which stay whole on the slab but are arranged anew, and its energy is taken against the layer alone, as its own search arranged it, which needn't be the lowest way. What is added can squeeze the spectators into the rest of a small cell, which can cost more than on a wide face at this coverage. Only a metal atom that is added, bare or in a complex, may bond to spectators, and not if one of its ligands is their like. Any other bond to one counts as another species, and so as another step. Whether such a layer would form, or last at a process's temperature, isn't tested here.", "the_layer_alone_in_rev-vdW-DF2": {"copies_by_their_bonds": {"C to 1 Si; N to 1 Si (×2)": 2, "N to 1 Si (×2)": 1}}, "known_errors": ["Against 9 binding energies of H, O and small molecules on Ru, Rh and Ir, derived from measurements, the mean absolute error was 0.33 eV (29% of the mean size) in rev-vdW-DF2, 0.49 (43%) in r²SCAN+rVV10, 0.33 (29%) in optB88-vdW and 0.29 (25%) in RPBE. In rev-vdW-DF2, all of them were too strong. RPBE's error is mostly that of NH₃ and two alkanes, which it binds too weakly or not at all. In rev-vdW-DF2, 7 differences between them of over 0.2 eV (0.61 on average) were 25% off, and 100% had the right sign. So rev-vdW-DF2 missed our pass mark (0.2 eV and 25%, with differences under 50% off and 85% right in sign). Trends between faces are barely tested. No measured case had a halogen, a precursor or a large ligand, or was on Mo or a compound.", "That check is of clean faces. Among spectators only two values were checked, water's binding among O on Ru and CO's barrier to burning among O on Rh (with 0.44 of a layer, against the measured 0.5), and the mean absolute error was 0.18 eV (20% of the mean size) in rev-vdW-DF2, 0.33 (37%) in r²SCAN+rVV10, 0.18 (21%) in optB88-vdW and 0.27 (30%) in RPBE. These are too few for a pass.", "A lower arrangement may exist. A fragment that is no step's reactant has seldom had such a start.", "Of 161 random states and tops on covered faces, a search twice as long from another seed found one lower by over 0.1 eV for 29 (18%), by 1.12 eV at most, and only a higher one for 25. It found one for 1 of the 2 that had none.", "In 14 random cases with no spin in the narrower cells, VASP's r²SCAN+rVV10 gave the saddles' heights over their two ends within 0.008 eV of this program's on average (1.0% of their mean size), and 0.04 eV at worst."], "search": "The learned potential PET-MAD relaxed 120 starts, and then 64 changes to the lowest. Another learned potential relaxed the lowest again. DFT relaxed 4 of the proposed structures.", "reaction": "I(g) → I*", "its_energy_eV": {"covered": {"rev-vdW-DF2": -2.81, "r²SCAN+rVV10": -2.91, "optB88-vdW": -2.84, "RPBE": -2.16, "range": "0.75 eV, 28% of their mean size (0.10 eV without RPBE)", "signs": "agree"}, "clean": {"rev-vdW-DF2": -2.8, "r²SCAN+rVV10": -2.91, "optB88-vdW": -2.8, "RPBE": -2.33}}, "rise_from_the_clean_face_eV": {"rev-vdW-DF2": -0.01, "r²SCAN+rVV10": 0.01, "optB88-vdW": -0.04, "RPBE": 0.17, "range": "0.21 eV, of values near zero (0.05 eV without RPBE)", "signs": "differ, but only by RPBE's"}, "in_rev-vdW-DF2": {"bonded": "I to 1 Si", "bonded_on_the_clean_face": "I to 1 Si", "bonds_to_the_slab_Å": {"I1–Si(s)": [2.57]}, "bader_charge_e": -0.51, "work_function_eV": {"the_layer_alone": 3.22, "with_it": 3.42}, "to_the_nearest_spectators_Å": ["I1–H(l) 3.61", "I1–H(l) 3.91", "I1–H(l) 4.14"], "structure_Å": "I1 0.00 0.00 2.43; Si(s) 0.30 -0.55 -0.06; H(l) 2.30 -2.78 2.19; H(l) -0.04 -3.91 2.61; H(l) 1.78 3.72 2.79"}, "notes": ["Some of the clean face's values are from a cell of another width."], "run_times": ["a search for a fragment's layers with the learned potential PET-MAD (240 atoms): 5,788 s on 16 vCPUs (AMD EPYC).", "anneals by molecular dynamics, and relaxations with a learned potential, and not DFT (165 atoms): 123 s on one shared H100.", "relaxations with a learned potential, and not DFT, 2 runs (165 to 166 atoms): 2 s each on one shared H100.", "rev-vdW-DF2 relaxation of a slab in our DFT code, 9 runs (165 to 166 atoms): 181 to 687 s each on 16 vCPUs (AMD EPYC, Intel Xeon).", "rev-vdW-DF2 single point on a slab in our DFT code, with a search for lower electronic states, 4 runs (165 to 166 atoms): 68 to 998 s each on 16 vCPUs (AMD EPYC, Intel Xeon).", "a search for a fragment's poses with the learned potential PET-MAD (121 atoms): 129 s on 16 vCPUs (Intel Xeon).", "a search for a fragment's poses among spectators with the learned potential PET-MAD (166 atoms): 1,015 s on 16 vCPUs (AMD EPYC).", "r²SCAN+rVV10 single point on a slab in our DFT code, with a search for lower electronic states, 2 runs (165 to 166 atoms): 362 to 412 s each on 16 vCPUs (Intel Xeon).", "optB88-vdW single point on a slab in our DFT code, with a search for lower electronic states, 2 runs (165 to 166 atoms): 83 to 99 s each on 16 vCPUs (AMD EPYC).", "RPBE single point on a slab in our DFT code, with a search for lower electronic states, 2 runs (165 to 166 atoms): 69 to 73 s each on 16 vCPUs (AMD EPYC).", "rev-vdW-DF2 force constants of an adsorbate by finite differences in our DFT code (166 atoms): 161 s on 16 vCPUs (AMD EPYC)."]}